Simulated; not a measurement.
{"film": "amorphous Hf₂Si₂O₅N₂", "guest": "Mo", "charge": "0", "method": "Plane-wave PAW DFT in our DFT code, at Γ, in fixed periodic cells with one added atom of the guest. Many starts were proposed by a learned potential, and r²SCAN found every structure here, with a cutoff of 330 eV, coarse grids and a held total spin. Energies are single points at those structures, with a free spin and the program's search for lower electronic states, in r²SCAN, r²SCAN+rVV10 and PBEsol at 570 eV, and in HSE06 and DD-PBE0 at 510 eV. (The cutoffs are smooth, and the program's warnings quote their upper ends, 10% higher.) Another method may prefer another site, spin or path than r²SCAN's. DD-PBE0 is PBE0 with 1/ε∞ of exact exchange, here 0.27. A full shell with a wide gap was tested for a magnetic state only in r²SCAN. There is no spin–orbit coupling, and no thermal or zero-point term. A cell's highest filled and lowest empty Kohn–Sham levels are given where they lie at the guest, shifted for its images, which can put them outside the gap.", "cells": "The film is modelled by 6 periodic cells, with no surface, which were chosen from 12 for a low energy, a wide gap and few dangling bonds. First the learned potential PET-MAD-S 1.6 quenched them from the melt at a median rate of about 70 K/ps, with springs to keep hot anions from pairing. r²SCAN, in an earlier build of our DFT code, then aged each by keeping whichever of over 100 local disturbances lowered it, and r²SCAN+rVV10 relaxed it to zero stress. This record uses 2 of them.", "check_against_measurements": "This film and charge haven't been checked. In the method's main check, which it missed, singly charged ions' barriers in SiO₂ and As₂Se₃ were about a quarter too low. Six looser comparisons were from 56% too low to 31% too high, and four disputed or doubtful measurements were missed by factors of 2 to 9.", "known_errors": "Cells' barriers scatter by a median 21% of their mean. A missed chain leaves a barrier too high, and a missed site too low. Searched twice as hard from another seed, 11 barriers under 2.8 eV moved by a mean of 7% (37% at worst). Higher ones are usually too high: 11 moved by a mean of 12% (39% at worst), mostly downwards. The RPA, at r²SCAN's structures, differed from 113 full shells' barriers by a mean of 4%, and VASP's r²SCAN from 14 barriers by 1%. In cells four times as large, 9 barriers at charge +1 moved by a mean of 1.4%, and 3 other saddles weren't found again. Real films have rarer and deeper traps, and other defects, than a few small cells do.", "film_alone": {"atoms_in_a_cell": {"Hf": 20, "N": 20, "O": 50, "Si": 20}, "density_g_per_cm3": 6.31, "r²SCAN_permittivity_at_Γ_as_a_median_of_three_cells": {"static": 11.9, "optical": 3.76}, "gap_at_Γ_eV": {"r²SCAN": 3.48, "r²SCAN+rVV10": 3.44, "PBEsol": 3.03, "HSE06": 4.38, "DD-PBE0": 5.3}}, "definitions": "A cell's barrier is the highest top on the lowest chain of hops found that takes the guest from its lowest site to a site at least 10 Å away, and counts from the lowest site. The search, in r²SCAN, pulled the guest from the low sites in many directions, ran elastic bands between some of them, converged the saddles that mattered, and relaxed to both sides of each. The other methods were run only at the first site and r²SCAN's one or two highest tops, so they can miss their own highest. It's that atom's own barrier, with no field and no other defect. The charge is the whole cell's, and the barrier has no correction for its images. The film's strain energy is that of its atoms as they stand, with the guest taken away, over the untouched film. Its lasting change compares the last site with the first, each emptied and relaxed. Two of the film's atoms count as bonded up to 0.33 Å over their covalent radii's sum, unless both are Si, Ge, B or P and they share two or more N, O or C neighbours. A bond is listed as broken or made only if their distance also changes by over 0.5 Å, and a metal's contacts with metals, Si or Ge aren't listed.", "this_charge's_mean_energy_over_the_stablest_at_mid-gap_eV": {"r²SCAN": 1.01, "HSE06": 1.49}, "mean_barrier_eV": {"r²SCAN": 2.57, "r²SCAN+rVV10": 2.56, "PBEsol": 2.76, "HSE06": 2.59, "DD-PBE0": 2.57}, "methods_spread_percent_of_r²SCAN's": 8, "methods_agree_on_the_cells'_order": true, "rates": {"about": "log₁₀ of the rate a second of such a move, from each method's mean barrier, with an assumed prefactor of 10¹³ a second, no field, and the film and the charge unchanged. An error of 0.2 eV is 1.5 powers of ten at 400 °C.", "100 °C": {"r²SCAN": -21.7, "r²SCAN+rVV10": -21.6, "PBEsol": -24.3, "HSE06": -22.0, "DD-PBE0": -21.7, "r²SCAN's_slowest_and_fastest_cells": [-22.7, -20.5]}, "400 °C": {"r²SCAN": -6.2, "r²SCAN+rVV10": -6.2, "PBEsol": -7.7, "HSE06": -6.4, "DD-PBE0": -6.2, "r²SCAN's_slowest_and_fastest_cells": [-6.8, -5.6]}}, "by_cell": {"cell 1": {"search": "13 paths that a learned potential proposed, 420 pulls (20 of them drawing together atoms of the film that had lost a bond) and 25 bands met 224 sites and 61 converged saddles, in 18,309 force calls, of which the last 3,753 gained little or nothing.", "barrier_eV": {"r²SCAN": 2.48, "r²SCAN+rVV10": 2.51, "PBEsol": 2.64, "HSE06": 2.42, "DD-PBE0": 2.43}, "r²SCAN": {"lowest_site": {"film's_bonds_changed": {"broken": {"Hf–O": 2, "Si–O": 1}, "made": {"Hf–O": 3}}, "neighbours_Å": "O 2.10, O 2.12, O 2.16, N 2.19, Si 2.42", "guest's_Bader_charge_e": 1.07, "cell's_moment_μB": 2.0, "guest's_Hirshfeld_moment_μB": 1.71, "highest_filled_level": {"over_the_film's_valence_edge_eV": 1.64, "share_on_the_guest": 0.52}, "lowest_empty_level": {"over_the_film's_valence_edge_eV": 3.06, "share_on_the_guest": 0.45}, "film's_strain_energy_eV": 4.43, "atoms_within_3.6_Å_of_the_guest_xyz": "O 1.79 0.02 1.10; O 1.01 -1.61 -0.93; O -1.17 1.44 1.11; N -2.04 -0.22 -0.79; Si -1.08 0.30 -2.15; Hf 2.09 2.00 0.24; Hf 2.28 -1.91 0.61; Si -2.41 -1.86 -0.30; O 0.74 -2.56 1.84; O 2.48 0.51 -2.07; O -1.19 -3.04 -0.32; N -1.36 1.95 -2.41; Hf -2.86 1.83 -0.39; Hf 0.69 -1.46 -3.11; N -2.61 -1.93 1.39"}, "highest_top": {"distance_from_the_lowest_site_Å": 7.5, "film's_bonds_changed_since_then": {"broken": {"Hf–O": 2}, "made": {"Hf–O": 3, "Si–O": 1}}, "neighbours_Å": "O 2.01, O 2.15, O 2.48, Hf 2.61, O 2.73, Hf 3.63", "guest's_Bader_charge_e": 0.8, "cell's_moment_μB": 2.0, "guest's_Hirshfeld_moment_μB": 2.04, "highest_filled_level": {"over_the_film's_valence_edge_eV": 2.06, "share_on_the_guest": 0.46}, "lowest_empty_level": {"over_the_film's_valence_edge_eV": 3.27, "share_on_the_guest": 0.18}, "film's_strain_energy_eV": 3.5, "atoms_within_3.6_Å_of_the_guest_xyz": "O -1.19 0.80 1.41; O 0.63 -1.50 1.41; O -1.53 0.81 -1.77; Hf 0.59 0.67 2.45; O -0.25 -1.36 -2.35; Si -0.76 0.01 -3.01; N -0.71 -3.06 -0.41; O 3.20 -0.46 0.34; Si 0.24 -3.10 1.03; O 0.70 0.73 -3.28; O 0.99 3.11 -1.37; Si -0.15 -2.96 -1.99; N -3.56 -0.20 -0.12; Si -3.18 0.34 -1.65"}, "hops": [{"top_eV": 1.47, "neighbours_at_the_top_Å": "O 2.09, O 2.09, O 2.12, N 2.23, Si 2.39", "next_site_eV": 0.61, "neighbours_there_Å": "O 2.07, O 2.10, N 2.21, O 2.22", "guest_moves_Å": 0.4, "film's_largest_move_Å": 1.5, "lesser_sites_passed": 1}, {"top_eV": 1.81, "neighbours_at_the_top_Å": "O 2.14, N 2.19, N 2.21, N 2.49, O 2.55, Hf 2.67, Hf 3.29", "next_site_eV": 0.69, "neighbours_there_Å": "O 2.08, N 2.08, N 2.18, Si 2.40, O 2.52, O 2.55", "guest_moves_Å": 2.6, "film's_largest_move_Å": 2.1, "lesser_sites_passed": 4}, {"top_eV": 2.3, "neighbours_at_the_top_Å": "N 2.01, O 2.08, N 2.30, Si 2.31, O 2.40, O 2.67", "next_site_eV": 0.98, "neighbours_there_Å": "O 2.00, O 2.06, O 2.23, Si 2.41, O 2.53", "guest_moves_Å": 3.2, "film's_largest_move_Å": 0.8, "lesser_sites_passed": 4}, {"top_eV": 2.42, "neighbours_at_the_top_Å": "O 2.13, N 2.25, O 2.44, O 2.45, O 2.52, N 2.83", "next_site_eV": 1.64, "neighbours_there_Å": "O 2.13, O 2.17, N 2.38, N 2.42, Hf 2.56", "guest_moves_Å": 1.3, "film's_largest_move_Å": 0.8, "lesser_sites_passed": 2}, {"top_eV": 2.48, "neighbours_at_the_top_Å": "O 2.01, O 2.15, O 2.48, Hf 2.61, O 2.73, Hf 3.63", "next_site_eV": 1.63, "neighbours_there_Å": "O 2.15, O 2.19, O 2.33, O 2.41, Hf 2.62", "guest_moves_Å": 2.6, "film's_largest_move_Å": 1.5}, {"top_eV": 2.23, "neighbours_at_the_top_Å": "O 2.20, O 2.21, N 2.34, N 2.41, Hf 2.66, Hf 2.68, O 2.73", "next_site_eV": 1.01, "neighbours_there_Å": "N 2.08, O 2.12, N 2.19, O 2.26, Hf 2.65, Hf 2.68, Hf 2.79", "guest_moves_Å": 3.1, "film's_largest_move_Å": 0.7, "lesser_sites_passed": 4}], "film's_bonds_changed_at_the_end": {"broken": {"Hf–O": 2}, "made": {"Hf–O": 4, "Si–O": 1}}, "lasting_change_in_the_film_eV": 0.0}}, "cell 2": {"search": "9 paths that a learned potential proposed, 376 pulls and 25 bands met 174 sites and 58 converged saddles, in 17,184 force calls, of which the last 4,431 gained little or nothing.", "barrier_eV": {"r²SCAN": 2.65, "r²SCAN+rVV10": 2.6, "PBEsol": 2.88, "HSE06": 2.75, "DD-PBE0": 2.7}, "r²SCAN": {"lowest_site": {"film's_bonds_changed": {"broken": {"Hf–N": 2, "Hf–O": 4}, "made": {"Hf–O": 3}}, "neighbours_Å": "N 2.02, O 2.12, N 2.21, O 2.23, O 2.38", "guest's_Bader_charge_e": 0.82, "cell's_moment_μB": 0, "highest_filled_level": {"over_the_film's_valence_edge_eV": 1.82, "share_on_the_guest": 0.44}, "lowest_empty_level": {"over_the_film's_valence_edge_eV": 3.0, "share_on_the_guest": 0.41}, "film's_strain_energy_eV": 3.16, "atoms_within_3.6_Å_of_the_guest_xyz": "N 1.60 -0.32 -1.19; O -1.40 -0.53 -1.50; N 0.58 2.10 0.35; O -1.81 -0.12 1.29; O -0.41 -2.27 0.60; Hf -1.89 1.87 0.84; Hf 2.01 1.61 -1.21; Hf -0.32 -0.61 2.82; Hf -1.22 1.27 -2.46; Si 0.84 2.17 2.06; Hf -1.46 -2.53 -1.21; N -0.72 1.89 2.71; O 0.59 2.53 -2.30; O 0.38 -2.93 -1.89"}, "highest_top": {"distance_from_the_lowest_site_Å": 7.5, "film's_bonds_changed_since_then": {"broken": {"Hf–O": 3, "Hf–N": 1}, "made": {"Hf–N": 2, "Hf–O": 4}}, "neighbours_Å": "O 2.22, O 2.22, O 2.25, N 2.26, Hf 2.61, Hf 2.69", "guest's_Bader_charge_e": 0.76, "cell's_moment_μB": 0.0, "guest's_Hirshfeld_moment_μB": 0.06, "highest_filled_level": {"over_the_film's_valence_edge_eV": 2.63, "share_on_the_guest": 0.63}, "film's_strain_energy_eV": 1.16, "atoms_within_3.6_Å_of_the_guest_xyz": "O 1.94 -0.47 -0.96; O 1.00 1.87 -0.67; O 0.28 -0.98 2.00; N -1.60 -1.39 -0.79; Hf 1.44 -2.08 0.63; Hf -1.64 -1.57 1.45; O -0.98 1.85 1.86; Si 2.31 1.13 -1.27; O -2.99 0.19 0.48; Hf -0.56 2.99 0.25; O -1.50 2.46 -1.49; Si -3.12 -0.66 -0.96; O 1.23 -2.82 -1.44; O -0.11 -3.40 0.69; Hf -0.77 -3.13 -1.32"}, "hops": [{"top_eV": 1.92, "top_is": "the highest point of a pull or a band, as no saddle converged", "neighbours_at_the_top_Å": "N 2.16, N 2.21, O 2.28, Hf 2.54, O 2.66, O 2.75, Hf 2.79, Hf 3.04", "next_site_eV": 1.8, "neighbours_there_Å": "N 2.33, O 2.35, O 2.39, N 2.43, O 2.46, Hf 2.60, Hf 2.67, N 2.68", "guest_moves_Å": 2.2, "film's_largest_move_Å": 1.2}, {"top_eV": 2.35, "neighbours_at_the_top_Å": "N 2.22, O 2.23, O 2.25, Hf 2.59, N 2.60, Hf 2.77, Hf 3.21", "next_site_eV": 1.25, "neighbours_there_Å": "N 2.06, O 2.14, O 2.30, N 2.66, Hf 3.48", "guest_moves_Å": 1.3, "film's_largest_move_Å": 1.3, "lesser_sites_passed": 1}, {"top_eV": 2.4, "neighbours_at_the_top_Å": "N 2.04, O 2.13, O 2.21, N 2.48", "next_site_eV": 1.08, "neighbours_there_Å": "O 2.21, O 2.30, O 2.32, Si 2.39, N 2.41, N 2.45, Hf 2.85", "guest_moves_Å": 1.3, "film's_largest_move_Å": 1.6, "lesser_sites_passed": 2}, {"top_eV": 1.6, "neighbours_at_the_top_Å": "N 2.15, O 2.26, Si 2.27, O 2.32, O 2.35, O 2.71, Hf 2.82", "next_site_eV": 1.02, "neighbours_there_Å": "N 1.95, O 2.15, O 2.20, Si 2.38", "guest_moves_Å": 2.3, "film's_largest_move_Å": 1.6, "lesser_sites_passed": 4}, {"top_eV": 2.22, "neighbours_at_the_top_Å": "N 2.03, O 2.30, O 2.45, O 2.61, Hf 3.31", "next_site_eV": 1.82, "neighbours_there_Å": "N 1.97, O 2.20, O 2.22, Hf 2.72", "guest_moves_Å": 1.0, "film's_largest_move_Å": 1.5, "lesser_sites_passed": 2}, {"top_eV": 2.65, "neighbours_at_the_top_Å": "O 2.22, O 2.22, O 2.25, N 2.26, Hf 2.61, Hf 2.69", "next_site_eV": 1.02, "neighbours_there_Å": "O 2.14, O 2.15, O 2.15, N 2.21, O 2.32, Hf 2.52, O 2.56, Hf 2.68", "guest_moves_Å": 3.3, "film's_largest_move_Å": 1.3, "lesser_sites_passed": 4}], "film's_bonds_changed_at_the_end": {"broken": {"Hf–N": 2, "Hf–O": 4}, "made": {"Hf–O": 5, "Hf–N": 1}}, "lasting_change_in_the_film_eV": -0.62}}}, "run_times": ["further relaxations at one charge, in r²SCAN at the searches' cutoff, in our DFT code, 2 runs (111 atoms): 151 to 193 s each on one H100.", "a stretch of the search for hops, in r²SCAN at the searches' cutoff, in our DFT code, 5 runs (111 atoms): 604 to 3,722 s each on one H100.", "searches for saddles and their ends with a learned potential, and not DFT, 4 runs (111 atoms): 483 to 641 s each on one shared H100.", "saddles from proposed paths, in r²SCAN at the searches' cutoff, in our DFT code, 2 runs (111 atoms): 358 to 781 s each on one H100.", "single points in r²SCAN, with the search for lower states, in our DFT code, 7 runs (110 to 111 atoms): 81 to 2,753 s each on 8 vCPUs (AMD EPYC 9755, Intel Xeon 6975P-C).", "single points in r²SCAN, then r²SCAN+rVV10, then PBEsol, with the search for lower states, in our DFT code, 5 runs (111 atoms): 266 to 904 s each on 8 vCPUs (AMD EPYC 9755).", "single points in HSE06, then DD-PBE0, with the search for lower states, in our DFT code, 5 runs (111 atoms): 36 to 73 s each on one H100.", "relaxations of the film with the guest taken out, in r²SCAN at the searches' cutoff, in our DFT code, 2 runs (110 atoms): 275 to 347 s each on 4 vCPUs (AMD EPYC 9755).", "bands that could complete a lower chain, in r²SCAN at the searches' cutoff, in our DFT code, 2 runs (111 atoms): 64 to 124 s each on one H100."]}